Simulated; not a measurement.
{"formula": "SrHgGeSe4", "space_group": "Ama2", "property": "refractive index and optical absorption", "method": {"name": "r²SCAN+rVV10 by independent particles, moved to HSE06's gap, without excitons, local fields, phonons or spin–orbit coupling", "program": "dft", "known_error": "In our tests on 54 crystals with direct gaps over 1.2 eV, it missed the refractive index measured below the gap by 3% on average, while Abbe numbers were about a quarter too high, and absorption near the edge was often only half the measured."}, "notes": ["If p, d or f levels of Hg form a band edge, spin–orbit coupling mixes them, which can brighten a weak or forbidden transition, though not one that parity forbids, and can shrink the spread between polarisations.", "The onsets share the error of HSE06's gap. In our tests on 150 semiconductors to which it gave 1 to 4 eV, HSE06 missed the measured gap by 0.3 eV on average, and was up to about 1 eV too narrow in ionic ones.", "Coordinates of k are in the reciprocal axes of the conventional cell.", "The remaining notes are on the crystal's structure and ground state.", "The gap in r²SCAN+rVV10 is typically 20 to 30% too narrow, by our tests."], "structure": {"cell": {"a": 10.827, "b": 10.739, "c": 6.687}, "sites": [["Sr", "4a", 0, 0, 0], ["Hg", "4b", 0.25, 0.1675, 0.4406], ["Ge", "4b", 0.25, 0.2821, 0.9834], ["Se", "4b", 0.25, 0.0896, 0.8022], ["Se", "4b", 0.25, 0.4357, 0.7379], ["Se", "8c", 0.0755, 0.2709, 0.1973]], "relaxed_in": "r²SCAN+rVV10", "starting_structure": "a measured one from the Crystallography Open Database"}, "values": {"refractive_index_at_long_wavelengths": 2.61, "electronic_permittivity": 6.8, "refractive_index_at_589_nm": 2.88, "refractive_index_at_589_nm_by_polarisation": {"along a": 2.73, "along b": 2.79, "along c": 3.1}, "birefringence_at_long_wavelengths": 0.297, "birefringence_at_589_nm": 0.37, "abbe_number": null, "onset_of_direct_absorption_at_1_per_μm_eV": 2.58, "onset_above_band_gap_eV": 0.6, "onset_of_direct_absorption_at_10_per_μm_eV": 2.93, "direct_absorption_at_589_nm_per_μm": 0, "efficiency_of_an_ideal_solar_cell_0.5_μm_thick_by_direct_absorption_percent": 10.2}, "measured": ["The measured optical gap is 2.42 eV, at an unstated temperature, taken here to be of the form with space group Ama2 (quoted by Wang et al., Inorganic Chemistry Frontiers, 2023).", "A measured optical gap includes the effect of vibrations, which usually narrow it, by as much as 1 eV in the widest gaps. The exciton's binding lowers it too, and only some calculations include that. It can lie above a calculated one where the gap is indirect or forbidden, or where it is read from a Tauc plot, which depends on the kind of transition that is assumed."], "ground_state": {"method": "r²SCAN+rVV10", "program": "dft", "energy_above_hull_meV_per_atom": 0, "magnetic_order": "none"}, "notes_on_the_results": {"notes": ["Every transition is moved up by 0.55 eV, which makes the least direct gap 1.98 eV, as in HSE06. That is also its band gap.", "The transition across r²SCAN+rVV10's least direct gap, at the zone-boundary point k = (0, 1, 0), is forbidden or nearly so: its Kane energy 2|p|²/m is under 0.01 eV. The first transition at that point whose mean Kane energy is 1 eV or more lies 2.03 eV higher.", "Direct absorption that is under 1 per μm, but can still matter in a thick piece, begins at the least direct gap of 1.98 eV.", "Some polarisation reaches 1 per μm at 2.37 eV, and at 2.68 eV all of them do, a spread of 0.32 eV. By axis, it is first reached at 2.37 eV along a, 2.68 eV along b and 2.64 eV along c.", "Up to 9 eV, the mean ε₂, smoothed, has peaks of 9.1 at 4.2 eV and 9.5 at 6.4 eV.", "The mean index rises by 0.3165 from 656 to 486 nm, for an Abbe number of 5.9, which doesn't count, since the crystal absorbs at or near those wavelengths.", "Sunlight (AM1.5G) offers 15.0 mA/cm² above the band gap of 1.98 eV, of which a film 500 nm thick on a mirror, with no reflection at its front, absorbs 6.7. With only the radiative loss of a perfect absorber with that gap, a film's efficiency would be 10.2%."]}, "run_times": {"this_property": ["HSE06 single point with band energies (14 atoms, 63 k-points, bands at 5 k-points): 2.3 min on 16 vCPUs (AMD EPYC).", "r²SCAN+rVV10 single point with independent-particle optics, 2 runs (14 atoms, 48 k-points): 70 s (1 k-point for the optics, 32 empty bands) and 18 min (80 empty bands) on 4 vCPUs (AMD EPYC).", "Together these used 1.9 vCPU-hours."]}}